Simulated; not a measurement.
{"formula": "LaNiRh2Ga4", "space_group": "R-3m", "property": "relaxed structure and formation energy", "method": {"name": "r²SCAN", "program": "dft", "known_error": "On alloys and other crystals with few anions or none in our tests, it missed measured formation enthalpies by 0.05 eV per atom and volumes by 1.5% on average. Its competing phases and elements may have used any of our builds. Put on one zero, their energies agreed within 0.13 meV per atom in nine of ten, but about one magnetic run in fifty ended in another state."}, "notes": ["A learned potential took the relaxation's first steps, and DFT finished it. No distortion of lower symmetry was looked for, except any that an order of spins or orbitals brings, so the crystal may be unstable against one.", "The hull is built from a list of measured and predicted phases of these elements, in the same method. Most of those were relaxed by a learned potential and then loosely by DFT, which in a few left the potential's cell as it was.", "In our tests the cohesive energies of 22 transition metals missed by 0.4 eV per atom on average, and a compound carries its elements' errors in proportion.", "The states at the Fermi level are averaged over about 0.1 eV.", "A label such as Ga1 counts that element's sites, in the structure's order.", "The formation energy is relative to double hcp La, ferromagnetic fcc Ni, fcc Rh and α-Ga.", "Our list of phases has no other structure of this formula, so none was compared."], "values": {"formation_energy_eV_per_atom": -0.672, "energy_above_hull_meV_per_atom": 58, "cohesive_energy_eV_per_atom": 4.52, "band_gap_eV": 0.0, "states_at_fermi_level_per_eV_per_atom": 0.45, "unenhanced_sommerfeld_coefficient_mJ_per_K2_per_mol_of_atoms": 1.06, "density_g_per_cm3": 8.35, "volume_Å3_per_atom": 16.96, "magnetic_order": "none", "dimensions_of_bonding": 3, "is_polar": false, "nearest_neighbours_Å": {"Ni–Ga": 2.49, "Rh–Ga": 2.52, "La–Ga": 3.12}, "neighbours": {"La": "6 Ga at 3.12 Å", "Ni": "8 Ga (2 at 2.49 and 6 at 2.59 Å) and 6 Rh at 2.91 Å", "Rh": "7 Ga (4 at 2.52 and 3 at 2.58 Å) and 3 Ni at 2.91 Å", "Ga1": "4 Rh at 2.52 Å, 3 Ni at 2.59 Å and 3 Ga at 2.89 Å", "Ga2": "1 Ni at 2.49 Å, 3 Rh at 2.58 Å, 3 Ga at 2.89 Å and 3 La at 3.12 Å"}, "shortest_distances_of_other_pairs_Å": {"La–Rh": 3.73}, "lowest_mixture_of_other_formulas": [{"formula": "La2Rh3Ga5", "space_group": "Ibam", "share_of_atoms": 0.625, "formation_energy_eV_per_atom": -0.862, "structure_is_from": "Alexandria"}, {"formula": "NiGa", "space_group": "P6/mmm", "share_of_atoms": 0.25, "formation_energy_eV_per_atom": -0.402, "structure_is_by_analogy": true}, {"formula": "RhGa", "space_group": "Pm-3m", "share_of_atoms": 0.125, "formation_energy_eV_per_atom": -0.727, "structure_is_from": "the Materials Project"}], "energy_above_that_mixture_meV_per_atom": 58}, "structure": {"cell": {"a": 4.196, "c": 26.7}, "sites": [["La", "3a", 0, 0, 0], ["Ni", "3b", 0, 0, 0.5], ["Rh", "6c", 0, 0, 0.227], ["Ga", "6c", 0, 0, 0.1326], ["Ga", "6c", 0, 0, 0.4068]], "relaxed_in": "r²SCAN", "before_relaxation": {"source": "a calculated one from the Alexandria database", "space_group": "R-3m", "cell": {"a": 4.248, "c": 26.682}, "sites": [["La", "3a", 0, 0, 0], ["Ni", "3b", 0, 0, 0.5], ["Rh", "6c", 0, 0, 0.2284], ["Ga", "6c", 0, 0, 0.1323], ["Ga", "6c", 0, 0, 0.4054]]}}, "notes_on_the_results": {"notes": ["The NiGa in the mixture lies 41 meV per atom below a measured form, which is in space group Pm-3m (COD 1523760).", "No lower state came from starting with parallel or opposed spins."]}, "run_times": {"relaxation_and_ground_state": ["The learned potential PET-OMat, first guess at the structure, which DFT may not use (8 atoms): 9 s on 4 vCPUs (Intel Xeon).", "r²SCAN single point, 7 runs (8 atoms): from 10 s (338 k-points, light settings) to 19 s (338 k-points, spin-polarised, light settings) on 4 vCPUs (AMD EPYC), summing to 1.7 min.", "r²SCAN single point, 3 runs (16 atoms, spin-polarised, light settings): from 10 s (169 k-points) to 21 s (196 k-points) on 16 vCPUs (AMD EPYC), summing to 52 s.", "r²SCAN relaxation (8 atoms, 338 k-points, 5 steps): 7 s on 16 vCPUs (AMD EPYC).", "r²SCAN single point with band energies (8 atoms, 392 k-points, bands at 208 k-points): 6 s on 16 vCPUs (AMD EPYC).", "Together these used 25 vCPU-minutes."]}}